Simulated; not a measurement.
{"formula": "Mg2ZnIn", "space_group": "P4/mmm", "property": "optical response and colour of a metal", "method": {"name": "r²SCAN", "program": "dft", "known_error": "In our tests on 21 metals, its reflectance near 633 nm missed the measured one by 4 percentage points in the median, but by 19 to 28 in copper, TiN and AuAl₂, and in an earlier test by 38 in VN."}, "notes": ["The spectrum is that of independent particles, without local fields or spin–orbit coupling. The free electrons' damping isn't calculated, but taken as 0.1 eV. The transitions between bands are smeared by 0.1 eV, and their lifetimes, which would smooth peaks and dips, are left out.", "A reflectance is a flat surface's at normal incidence, and the colour is that of its mirror reflection in daylight. They and ε are means over polarisations. The film is free-standing and has that mean ε, and the sunlight is AM1.5G. The sphere is far smaller than the wavelength, and a value for a range is a mean over photon energy. The dip is the lowest clear local minimum from 390 to 750 nm, and its place is only rough.", "The lowest plasmon is taken as the first energy at which ε₁ rises through zero with an ε₂ under 2, or under 5 if that zero is sharp. The strongest peak of energy loss can lie far higher. Over 8 eV ε₁ often grazes zero, so the plasmon can be many eV wide, and another zero could have counted. Its energy hasn't been tested against measurement."], "caution": "The crystal's structure or ground state is in some doubt; see the notes after the results.", "values": {"unscreened_plasma_energy_of_free_electrons_eV": 9.09, "polarisation_of_plasmon_and_onset": "none, as they are those of the mean ε", "lowest_plasmon_eV": 11.61, "interband_onset_eV": null, "reflectance_percent": {"450 nm": 84, "550 nm": 83, "633 nm": 75, "650 nm": 73}, "permittivity_at_633_nm": {"ε1": -20, "ε2": 31}, "dip_in_reflectance": {"wavelength_nm": 710, "reflectance_percent": 68}, "interband_ε2": {"0.5 eV": 48, "0.75 eV": 23, "1 eV": 13, "1.25 eV": 15, "1.5 eV": 24, "2 eV": 31, "3 eV": 6.2, "5 eV": 1.4}, "plasmonic_quality_−ε1/ε2_at_633_nm": 0.65, "colour_CIELAB": {"L*": 93, "a*": -3, "b*": -2, "C*": 4}, "sunlight_absorbed_by_an_opaque_piece_percent": 16, "daylight_through_a_10_nm_film_percent": 12, "width_of_hyperbolic_range_eV": 0.0, "absorption_of_a_small_sphere_in_water_um2_per_um3": {"400 to 700 nm": 6.0, "700 to 1350 nm": 2.8}, "mean_interband_ε2_from_800_to_2500_nm": 21}, "structure": {"cell": {"a": 4.35, "c": 4.239}, "sites": [["Mg", "2e", 0, 0.5, 0.5], ["Zn", "1a", 0, 0, 0], ["In", "1c", 0.5, 0.5, 0]], "relaxed_in": "r²SCAN", "starting_structure": "a calculated one from the Alexandria database"}, "ground_state": {"method": "r²SCAN", "program": "dft", "energy_above_hull_meV_per_atom": 69, "magnetic_order": "none"}, "notes_on_the_results": {"notes": ["With the transitions between bands, the lowest plasmon lies at 11.61 eV, where the mean ε₁ rises through zero and ε₂, with the free electrons' part, is 0.22.", "Up to 8 eV, the mean ε₂ of the transitions between bands has a local peak of 31 at 2.0 eV. It is already over 1 at 0.3 eV, the lowest energy that is looked at, so no onset is given. A clear window, in which it stays under 1 just above the plasmon, is looked for only where the plasmon lies under 5 eV.", "At 633 nm, by axis, ε is −33 + 27i across c and 5.7 + 39i along c. Depending on the polarisation, it reflects 82% across c and 62% along c, a contrast of 20 points.", "Between 0.5 and 5 eV, a small sphere of it in water absorbs with its most prominent peak at 1.67 eV, where its cross-section for each volume is 8.6 μm² per μm³ and ε is −5.0 + 9.2i for the polarisation that absorbs most. By 5 eV that cross-section has risen further, to 109. The sphere's plasmon needs ε₁ near −3.5 and a small ε₂.", "From 1.74 eV to 2.00 eV, ε₁ is negative for one polarisation and positive for another. But to count as hyperbolic it has to be larger in size than ε₂ in both, and no such range is 0.05 eV wide. Within that stretch it comes nearest at 1.84 eV, where ε is −31 + 32i across c and 6.4 + 23i along c.", "The remaining notes are on the crystal's structure and ground state.", "Another structure of this formula, one from Alexandria in space group P4/mmm too but with its atoms arranged differently, lies 14 meV per atom below the crystal."]}, "run_times": {"this_property": ["r²SCAN single point with independent-particle optics (4 atoms, 686 k-points, 50 bands, k·p interpolation between the k-points): 29 s on 4 vCPUs (AMD EPYC)."]}}